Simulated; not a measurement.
{"formula": "NbCuGa2", "space_group": "P4/mmm", "property": "shifts of the vibrations at Γ with pressure", "method": {"name": "harmonic modes at Γ, from force constants by perturbation theory in r²SCAN, in cells with 2% less and more volume, with the shape and atoms relaxed", "program": "The DFT code, with our own scripts for the modes and their slopes", "known_error": "In our only test on a metal, Sb, the slope was nearly twice the measured one, while in 14 insulators without moments, half of 62 measured slopes, all under 10 cm⁻¹ per GPa, were met within 0.4."}, "notes": ["A Grüneisen parameter is −d ln ν/d ln V, and a slope is that times the frequency over the bulk modulus, both at zero pressure and 0 K.", "In our tests, two codes' Grüneisen parameters differed by up to 0.15 for lines above 170 cm⁻¹, and mostly by up to 0.4 for those from 90 to 150, and none under 90 was compared. For a line near 90 cm⁻¹ that pressure softens fast, they were −5.9 and −4.4.", "In our tests on 20 non-magnetic metals in r²SCAN, 1.5 times the k-points along each axis changed the highest line's Grüneisen parameter by 3% or less in 18, and by 10 and 14% in the other two.", "The k-points can move a metal's low modes far: in our tests a denser mesh raised one by half in one metal, and made a large imaginary one real in another."], "caution": "Some of these results are doubtful; see the notes after them.", "values": {"highest_mode_slope_cm-1_per_GPa": 3.3, "highest_mode_gruneisen_parameter": 1.94, "least_gruneisen_parameter_of_modes_from_50_cm-1": 1.6, "modes": [{"frequency_cm-1": 117, "symmetry": "A2u", "allowed_in": "infrared", "gruneisen_parameter": 2.4, "slope_cm-1_per_GPa": 1.8, "kinetic_energy_and_motion": "Cu 78%"}, {"frequency_cm-1": 146, "symmetry": "Eu", "allowed_in": "infrared", "gruneisen_parameter": 1.6, "slope_cm-1_per_GPa": 1.6, "kinetic_energy_and_motion": "Ga 75%, Nb 24%"}, {"frequency_cm-1": 151, "symmetry": "Eu", "allowed_in": "infrared", "gruneisen_parameter": 2.4, "slope_cm-1_per_GPa": 2.4, "kinetic_energy_and_motion": "Cu 72%, Ga 25%"}, {"frequency_cm-1": 168, "symmetry": "B2u", "allowed_in": "neither Raman nor infrared", "gruneisen_parameter": 2.0, "slope_cm-1_per_GPa": 2.2, "kinetic_energy_and_motion": "Ga 100%"}, {"frequency_cm-1": 259, "symmetry": "Eu", "allowed_in": "infrared", "gruneisen_parameter": 1.92, "slope_cm-1_per_GPa": 3.3, "kinetic_energy_and_motion": "Ga 53%, Nb 42%"}, {"frequency_cm-1": 260, "symmetry": "A2u", "allowed_in": "infrared", "gruneisen_parameter": 1.94, "slope_cm-1_per_GPa": 3.3, "kinetic_energy_and_motion": "Nb 54%, Ga 45%"}], "bulk_modulus_GPa": 151, "percent_change_of_axes_for_1_percent_of_volume": {"a": 0.35, "c": 0.3}}, "structure": {"cell": {"a": 3.943, "c": 3.772}, "sites": [["Nb", "1a", 0, 0, 0], ["Cu", "1c", 0.5, 0.5, 0], ["Ga", "2e", 0, 0.5, 0.5]], "relaxed_in": "r²SCAN", "starting_structure": "a calculated one from the Alexandria database"}, "ground_state": {"method": "r²SCAN", "program": "dft", "energy_above_hull_meV_per_atom": 14, "magnetic_order": "none"}, "notes_on_the_results": {"notes": ["If it's really a metal, free electrons largely hide the infrared lines.", "A separate calculation of its harmonic spectrum, by frozen waves, found no imaginary mode at its own wavevectors."]}, "run_times": {"this_property": ["r²SCAN relaxation in a fixed cell, 5 runs (4 atoms, 3,528 k-points, 1 step): 6 to 18 s each on 16 vCPUs, summing to 56 s.", "r²SCAN DFPT Γ-point phonons with their ground state, 3 runs (4 atoms, 3,528 k-points): 5.6 to 9.7 min each on 16 vCPUs (Intel Xeon), summing to 22 min.", "Together these used 6.1 vCPU-hours."]}}